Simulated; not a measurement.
{"formula": "Zr2V3Mo", "space_group": "R-3m", "property": "a calculation that gave no result", "of": {"calculation": "magnetocrystalline anisotropy", "settings": {"functional": "r2SCAN", "self-consistent": false}}, "method": {"name": "magnetocrystalline anisotropy, for the crystal as relaxed in r²SCAN", "program": "dft"}, "caution": "The crystal's structure or ground state is in some doubt; see the notes after the results.", "structure": {"cell": {"a": 5.368, "c": 12.264}, "sites": [["Zr", "6c", 0, 0, 0.3743], ["V", "9d", 0.5, 0, 0.5], ["Mo", "3a", 0, 0, 0]], "relaxed_in": "r²SCAN", "starting_structure": "a calculated one from the Alexandria database"}, "ground_state": {"method": "r²SCAN", "program": "dft", "energy_above_hull_meV_per_atom": 15, "magnetic_order": "ferrimagnetic"}, "notes_on_the_results": {"notes": ["The anisotropy is not settled, since the spins' response to spin–orbit coupling comes out unstable. An unstable response may be the method's fault, or the calculated collinear order may be no minimum.", "The remaining notes are on the crystal's structure and ground state.", "DFT often gives a metal weak moments that the real one lacks, so this one's may not be real."]}, "run_times": {"this_calculation": ["r²SCAN single point with force-theorem magnetic anisotropy, stopped by an error, 3 runs (6 atoms, 392 k-points, spin-polarised): 34 to 65 s each on 16 vCPUs (AMD EPYC), summing to 2.3 min."]}}